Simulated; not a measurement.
{"formula": "Y8PSe4S3", "space_group": "R-3m", "property": "electric field gradients and quadrupole couplings", "method": {"name": "r²SCAN", "program": "dft", "known_error": "In our tests on 74 crystals, 83 quadrupole couplings of various elements lay typically 10% from the measured ones, and within 25% four times in five, though small ones can be far off."}, "notes": ["The gradients are for atoms at rest. Vzz is the tensor's principal value of largest size. A coupling is the size of eQVzz/h, for the isotope's tabulated quadrupole moment Q (Stone, IAEA, INDC(NDS)-0833, 2021). A site's number counts its element's sites in the structure's order."], "caution": "Some of these results are doubtful; see the notes after them.", "structure": {"cell": {"a": 7.966, "c": 19.915}, "sites": [["Y", "6c", 0, 0, 0.2586], ["Y", "18h", 0.165, 0.835, 0.0747], ["P", "3a", 0, 0, 0], ["Se", "3b", 0, 0, 0.5], ["Se", "9d", 0.5, 0, 0.5], ["S", "9e", 0.5, 0, 0]], "relaxed_in": "r²SCAN", "starting_structure": "a calculated one from the Alexandria database"}, "values": {"sites": {"Y1": {"Vzz_1e21_V_per_m2": -0.03}, "Y2": {"Vzz_1e21_V_per_m2": -2.94, "asymmetry": 0.01}, "P": {"Vzz_1e21_V_per_m2": -0.08, "asymmetry": 0.0}, "Se1": {"Vzz_1e21_V_per_m2": 2.17, "asymmetry": 0.0}, "Se2": {"Vzz_1e21_V_per_m2": 1.91, "asymmetry": 0.46}, "S": {"Vzz_1e21_V_per_m2": -0.39, "asymmetry": 0.97, "Vzz_axis": "at right angles to c", "isotope": "33S", "quadrupole_coupling_size_MHz": 0.654, "highest_NQR_line_MHz": 0.374}}}, "ground_state": {"method": "r²SCAN", "program": "dft", "energy_above_hull_meV_per_atom": 1, "magnetic_order": "none"}, "notes_on_the_results": {"notes": ["At S, a coarser mesh of k-points changes the gradient by 5%.", "By Löwdin's projections, S's p orbital along the axis of Vzz holds 1.56 electrons, and the two across it 1.57 each on average. These counts move charge from anions to cations, so they compare only between sites with like neighbours, and to about 0.03 electron. In our tests an imbalance of under 0.2 electron followed the gradient poorly.", "At Y1, Y2, P, Se1 and Se2, a coarser mesh of k-points may change the gradient by up to a quarter, or by 0.04 × 10²¹ V/m² where it is small.", "At Y1 the asymmetry comes out as 0.00. Only Vzz is given as a value, and it shows only that the gradient is near zero, since in a metal so small a one may be mostly the k-mesh's noise.", "Where the asymmetry is near 1, Vzz's sign and axis say little."]}, "run_times": {"this_property": ["r²SCAN single point with electric field gradients, 2 runs (16 atoms): 11 s (320 k-points) and 15 s (8×8×8 k-mesh) on 16 vCPUs (AMD EPYC).", "r²SCAN single point (16 atoms, 700 k-points): 24 s on 16 vCPUs (AMD EPYC).", "Together these used 13 vCPU-minutes."]}}